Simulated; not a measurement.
{"formula": "CoNiIr2", "space_group": "Cm", "property": "magnetic ground state among collinear orders", "method": {"name": "r²SCAN", "program": "dft", "known_error": "On metals of V to Ni other than oxides and halides in our tests, it told rightly whether a magnet has a net moment or is an antiferromagnet in 82 of 96, made strong magnets' net moments 14% too large on average, and gave moments to 13 of 22 that have no magnetic order. Its competing phases and elements may have used any of our builds. Put on one zero, their energies agreed within 0.13 meV per atom in nine of ten, but about one magnetic run in fifty ended in another state."}, "notes": ["The moments are spins alone, and a site's is that within a sphere whose radius is about 0.4 of its atom's shortest bond.", "A label such as Ir1 counts that element's sites, in the structure's order.", "The values with spin–orbit coupling rest on a further run, with no atom moved and the spins started along c. All the others leave it out.", "r²SCAN puts the magnetic metals Cr, Fe and Co too low in energy beside many of their compounds, so one that has been made can seem unstable, most of all where that element is among its competing phases.", "Plain r²SCAN's moments in the antiferromagnetic metals that we tested were about right where the measured ones are large, but 1 to 2 μB too high where those are about 2 μB or less. Plain r²SCAN also gives moments, small or large, to many metals that have no magnetic order."], "caution": "Some of these results are doubtful; see the notes after them.", "structure": {"cell": {"a": 8.684, "b": 2.67, "c": 4.416, "beta": 100.49}, "sites": [["Co", "2a", 0, 0, 0], ["Ni", "2a", 0.2502, 0, 0.7614], ["Ir", "2a", 0.4996, 0, 0.5085], ["Ir", "2a", 0.7498, 0, 0.2534]], "relaxed_in": "r²SCAN", "starting_structure": "a calculated one from the Alexandria database"}, "values": {"magnetic_order": "antiferromagnetic", "kind_of_order_is_decided_in_this_method": true, "net_moment_μB_per_formula_unit": 0.0, "site_moments_μB": {"Co": [1.92, -1.92], "Ni": [0.49, -0.49], "Ir1": [0.23, -0.23], "Ir2": [0.13, -0.13]}, "with_spin_orbit": {"sizes_of_spin_moments_μB": {"Co": 1.9, "Ni": 0.44, "Ir": 0.16}}, "without_it_on_the_same_k_points": {"sizes_of_spin_moments_μB": {"Co": 1.92, "Ni": 0.49, "Ir": {"from": 0.12, "to": 0.23}}}, "list_of_orders": [{"order": "spins opposed in none of the Co–Co pairs at 2.66 Å, all at 4.43 Å and all at 4.55 Å", "energy_meV_per_magnetic_atom": -25}, {"order": "the ground state's order (spins opposed in none of the Co–Co pairs at 2.66 Å, all at 4.43 Å and none at 4.55 Å)", "energy_meV_per_magnetic_atom": -25}, {"order": "spins opposed in none of the Co–Co pairs at 2.66 Å, all at 4.43 Å and half at 4.55 Å", "energy_meV_per_magnetic_atom": -23}, {"order": "parallel spins", "energy_meV_per_magnetic_atom": 0}, {"order": "spins opposed in all of the Co–Co pairs at 2.66 Å, none at 4.43 Å and half at 4.55 Å", "energy_meV_per_magnetic_atom": 31}]}, "ground_state": {"method": "r²SCAN", "program": "dft", "energy_above_hull_meV_per_atom": 54}, "notes_on_the_results": {"notes": ["By their coarse meshes of k-points, the list's energies can be several meV off.", "Spins are parallel out to 2.67 Å, and opposed in all of the Co–Co pairs at 4.42 Å and in none at 4.54 Å. The spins form alternating (001) layers, 4.3 Å apart.", "This is the lowest state found from 12 collinear starts. The list's distances and energies, per Co, are from rougher runs with fewer k-points, on the structure relaxed from parallel spins. With the two compared states relaxed and with the full k-points, this state lies 35 meV per Co below parallel spins. The list leaves out further states, from +17.9 up."]}}